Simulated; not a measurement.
{"formula": "VCl2", "space_group": "P2/c", "property": "relaxed structure and ground state", "method": {"name": "PBEsol", "program": "dft", "in_general": "The crystal is relaxed with density functional theory in a plane-wave PAW code, using PBEsol, a GGA functional, with spin. DFT starts from a learned potential's guess (PET-MAD or PET-OMat) where that lies near the starting structure, and from the starting structure too where the guess goes far. A few collinear magnetic orders are tried wherever a moment survives, and the relaxation keeps the starting symmetry unless such an order lowers it. All this is at 0 K, for perfectly ordered crystals, without zero-point energy, spin–orbit coupling, a Hubbard U or long-range dispersion forces."}, "caution": "Some of these results are doubtful; see the notes after them.", "structure": {"cell": {"a": 6.444, "b": 3.369, "c": 5.935, "beta": 91.1}, "sites": [["V", "2e", 0, 0.2151, 0.25], ["Cl", "4g", 0.2202, 0.2772, 0.5839]], "relaxed_in": "PBEsol", "starting_structure": "a calculated one from the Materials Project", "before_relaxation": {"space_group": "P-3m1", "cell": {"a": 3.639, "c": 6.091}, "sites": [["V", "1a", 0, 0, 0], ["Cl", "2d", "1/3", "2/3", 0.2217]]}}, "values": {"volume_Å3_per_atom": 21.47, "density_g_per_cm3": 3.14, "formation_energy_eV_per_atom": -1.222, "band_gap_eV": 1.38, "least_direct_gap_eV": 1.38, "magnetic_order": "antiferromagnetic", "net_spin_moment_μB_per_formula_unit": 0.0, "largest_atomic_spin_moment_μB": 2.14}, "notes_on_the_results": {"notes": ["Relaxed VCl₂: space group P2/c, 6 atoms in the primitive cell, 21.47 Å³ per atom, 3.14 g/cm³", "The crystal began in space group P-3m1 with 3 atoms in the primitive cell, and lost some of that symmetry.", "Neighbours: V has 6 Cl (2 at 2.41, 2 at 2.42 and 2 at 2.44 Å) [VCl₆ octahedron, angles 86 to 94°]. Cl has 3 V (1 at 2.41, 1 at 2.42 and 1 at 2.44 Å). The shortest V–V distance is 3.30 Å.", "The strongest bonds, judged by their lengths, form layers, and the shortest contact between those is Cl–Cl at 4.05 Å.", "Formation energy: −1.222 eV per atom, from bcc V (space group Im-3m) and Cl₂ molecules.", "Magnetism: antiferromagnetic, with no net moment. Spins are opposed in all of the V–V pairs at 3.30 Å and in all at 3.37 Å. The spins form (110) layers 1.3 to 1.7 Å apart, two up and two down. The moments within atomic spheres, whose radii are about 0.4 of each atom's shortest bond and so grow with it, are V ±2.14 μB.", "This is the lowest state found from 14 collinear starts. On one structure close to the final one, rougher runs with fewer k-points give the states these energies in meV per V, by the share of V–V pairs that are opposed: this order (2/3 at 3.40 Å, 1/3 at 5.89 Å and all at 6.44 Å), −228; 2/3 at 3.40 Å, 2/3 at 5.89 Å and all at 6.44 Å, −219; 2/3 at 3.40 Å, 2/3 at 5.89 Å and none at 6.44 Å, −218; none at 3.40 Å, none at 5.89 Å and all at 6.44 Å, −0.1; parallel, 0. With each relaxed and with the full k-points, this state lies 161 meV per V below parallel spins.", "By our own fit to the orders' energies, the V–V pairs at 3.40 Å favour opposed spins, yet this order has 1/3 of them parallel. So a non-collinear order, which this search leaves out, is likely to be lower on the undistorted crystal, although this order's distortion can make up for that.", "Band gap (PBEsol): 1.38 eV, direct. That is in the zone of the magnetic cell, which is twice as large as the crystal's primitive cell and folds its bands."]}, "run_times": {"this_calculation": ["PBEsol single point, 20 runs: from 4 s (3 atoms, 196 k-points, spin-polarised) to 20 s (12 atoms, 144 k-points, spin-polarised, light settings) on 4 vCPUs (Intel Xeon), summing to 2.7 min.", "PBEsol relaxation, 4 runs (spin-polarised): from 8 s (3 atoms, 196 k-points, 8 steps) to 18 s (6 atoms, 64 k-points, 11 steps) on 4 vCPUs (Intel Xeon), summing to 46 s.", "PBEsol relaxation, 4 runs (spin-polarised): from 5 s (6 atoms, 432 k-points, 2 steps) to 20 s (12 atoms, 216 k-points, 2 steps) on 16 vCPUs, summing to 43 s.", "PBEsol single point with band energies, 3 runs (12 atoms, 216 k-points, spin-polarised): from 8 s (bands at 77 k-points) to 10 s (bands at 26 k-points) on 16 vCPUs, summing to 26 s.", "Together these used 32 vCPU-minutes."]}}